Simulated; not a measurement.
{"formula": "Pd4AgZn15", "space_group": "P4/mmm", "property": "orbital make-up of the electronic states", "method": {"name": "r²SCAN, with Löwdin's projections of the states", "program": "our DFT code", "known_error": "In our tests on 61 crystals, our DFT code and VASP agreed within 0.05 eV on a centre and 1 point on a share nine times in ten, but another choice of orbitals often changes a share by 10 to 60% of itself, and typically moves a centre by 0.1 eV, or by 0.3 for an early metal's d and 0.7 for a metal's p."}, "notes": ["Our DFT code projects the states on free atoms' orbitals, made orthogonal by Löwdin's method, and our own script averages over energy, so counts and shares are approximate.", "A shell's centre is the mean energy of the middle 80% of its filled states, over all its element's atoms, and its marks are the means around their 10% and 90% points. Its count includes its share of the bonds, so a formally empty shell has one too.", "In our tests against measurement (in arXiv:1505.05245 and arXiv:2007.11150), r²SCAN put the d states of Zn and Cd 1.6 to 3.2 eV too high.", "Energies are from the Fermi level, and states are counted down to −12 eV, or −17 for Zn 3d. A shell may have gaps between its marks, so its centre is a mean and needn't be a level. Weight in a distant band can pull a mark far out, and the centre too.", "Densities of states are of both spins, and are converged to about 5%, except beside narrow peaks and in dips. Those at the Fermi level are averaged over about 0.1 eV, so beside a steep edge they take in its tail."], "caution": "Some of these results are doubtful; see the notes after them.", "values": {"filled_shells": {"Pd 4d": {"electrons_per_atom": 9.6, "centre_eV": -3.63, "lower_mark_eV": -5.6, "upper_mark_eV": -2.2}, "Ag 4d": {"electrons_per_atom": 9.8, "centre_eV": -5.76, "lower_mark_eV": -7.5, "upper_mark_eV": -4.8}, "Zn 3d": {"electrons_per_atom": 10.0, "centre_eV": -7.88, "lower_mark_eV": -8.5, "upper_mark_eV": -7.2}}, "states_at_the_fermi_level_per_eV_per_atom": 0.24, "mean_states_per_eV_per_atom_in_ranges_from_the_fermi_level": {"−1.5 to 0 eV": 0.3, "−0.3 to 0 eV": 0.25, "0 to 0.3 eV": 0.25, "0 to 1.5 eV": 0.24}, "shares_at_the_fermi_level_percent": {"Pd 4d": 11, "Zn 3d": 2, "Ag 4d": 1, "the rest": 87}, "states_at_the_fermi_level_per_eV_per_atom_of_its_element": {"Pd 4d": 0.13, "Ag 4d": 0.028, "Zn 3d": 0.005}}, "structure": {"cell": {"a": 3.846, "c": 18.982}, "sites": [["Pd", "2g", 0, 0, 0.2028], ["Pd", "2g", 0, 0, 0.4002], ["Ag", "1a", 0, 0, 0], ["Zn", "1c", 0.5, 0.5, 0], ["Zn", "2e", 0, 0.5, 0.5], ["Zn", "2h", 0.5, 0.5, 0.203], ["Zn", "2h", 0.5, 0.5, 0.4015], ["Zn", "4i", 0, 0.5, 0.1041], ["Zn", "4i", 0, 0.5, 0.302]], "relaxed_in": "r²SCAN", "starting_structure": "a calculated one from the Alexandria database"}, "ground_state": {"method": "r²SCAN", "program": "our DFT code", "energy_above_hull_meV_per_atom": 29, "magnetic_order": "none"}, "notes_on_the_results": {"notes": ["Within 1.5 eV of the Fermi level the density of states, per eV and atom and averaged over about 0.1 eV, is highest (0.38) at the lower end of that range. Within 1.5 eV of the Fermi level it is lowest (0.19) at +0.95 eV.", "The rest of the states lies in shells that aren't named, such as most elements' outer s, or in no orbital, as between the atoms. At the Fermi level it is so large that the named shells are a poor description. Most metals' empty p shells aren't projected on, so their neighbours' counts and shares take in part of that weight."]}, "run_times": {"this_property": ["Our DFT code, r²SCAN single point with density of states (20 atoms, 243 k-points, 1,156-point k-mesh for the density of states): 55 s on 16 vCPUs (Intel Xeon)."]}}